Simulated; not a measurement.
{"material": "amorphous Nb₂O₅ on InGaAs₂", "family": "amorphous insulators on silicon, germanium and other cubic channels", "design": {"channel": "InGaAs2", "host": "Nb", "guest": null, "share": 0.4, "nitrogen": 0}, "what": "one periodic stack of amorphous Nb₂O₅ and InGaAs₂(001), with two interfaces", "formula": "Ga24In24Nb40As40O112", "method": "A stack is periodic, with two abrupt interfaces on InGaAs₂(001), and has no native oxide, interlayer, hydrogen or fixed charge. Both of the channel's faces end in Ga and In. The insulator has just enough extra anions to take the electrons of the faces' cut bonds. The channel is an unstrained, ordered cell of eight atoms, and not a random alloy. The insulator was melted and quenched between the faces by the learned potential PET-MAD, with every mass set to 25 u, under restraints that keep the channel whole, its back bonds free of anions, the anions apart and the film unpolarised. Then r²SCAN relaxed it for up to about eight steps at one k-point, with the channel's inner planes held, and lined up the two sides by the potentials at their atoms. The insulator's edges are medians over 6 cells of the glass alone, which PET-MAD quenched and r²SCAN relaxed. They are from PBE0 with 1/ε∞ of exact exchange, in one snapshot of PET-MAD's zero-point and 300 K vibrations. The channel's edges are HSE06's at r²SCAN's lattice, with the valence edge raised as spin–orbit coupling raises r²SCAN's. The code is our DFT code, but for the channel's lattice and spin–orbit shift and the glass's ε∞, which are VASP's.", "check_against_measurements": {"summary": "This method failed its check, against internal photoemission from one group on 12 channels and photoemission from seven groups on silicon. Between channels, a change in the insulator's conduction edge over the channel's valence edge was 0.68 eV off (root mean square), where 0.5 was allowed and predicting no change gives 0.70. A change of insulator was 0.69 eV off for electrons, against 0.64, and 0.87 for holes, against 0.92. Without silica, both were about twice as far off as predicting no change. Against internal photoemission, the conduction edges of insulators other than silica lay 0.5 eV too low on silicon, on average, and 0.5 eV too high on germanium. Barriers for holes were 0.7 eV too high on average, and Al₂O₃'s and HfO₂'s on silicon 0.9 to 2.3 eV too high. Nine of the alloy channels weren't compared, SiGe among them. The channel's gap, which the barrier for electrons subtracts, is unchecked, as are the density, the permittivity and the bonds.", "properties": {}}, "caveats": ["The potential feels no long-range field, and it sets where the ions near the interface end up, and so the interface's dipole. Melting eight pairs again in r²SCAN moved their mean barriers by up to 0.7 eV, and the standard errors leave that out.", "A stack has a gap if r²SCAN gives it over 0.3 eV at its one k-point. The others are averaged in, and the mean is unsound if they are the majority.", "By our own rule, a cell is partly crystallised if its cations' strongest Bragg peak is over half a perfect crystal's. Glassy ones have 0.15 to 0.4 of it, and some lie between.", "The hybrid's gaps of these glasses can miss those of real films by about 2 eV either way. Silica's is 9.9 eV against a measured 8.9 (Afanas'ev and Stesmans, 2000)."], "this_stack": {"electron_barrier_ev": 1.657, "hole_barrier_ev": 3.09, "r2scan_gap_at_one_k_point_ev": 1.403}, "mean_of_all_stacks": {"electron_barrier_ev": 1.499, "hole_barrier_ev": 3.249, "percent_with_a_gap": 90.0}, "partly_crystallised": false, "strongest_bragg_peak_of_the_cations": 0.207, "mean_atom_of_the_channel_faces": {"bonds_to_insulator_anions": 2.438, "bonds_to_insulator_cations": 0.125, "bonds_along_the_face": 0.0, "share_with_under_four_bonds": 0.0}, "largest_force_left_ev_angstrom": 0.34, "quench_ps": 13.8, "structure_from_learned_potential": {"lattice_angstrom": [[11.782, 0.0, 0.0], [0.0, 11.782, 0.0], [0.0, 0.0, 40.886]], "sites_fractional": [["Ga", 0.0454, 0.0322, 0.3557], ["In", 0.2402, 0.2764, 0.3538], ["Ga", 0.0072, 0.5087, 0.3542], ["In", 0.2532, 0.7552, 0.357], ["Ga", 0.4857, 0.9919, 0.349], ["In", 0.7963, 0.2832, 0.362], ["Ga", 0.4716, 0.4677, 0.3621], ["In", 0.732, 0.7962, 0.38], ["As", 0.1083, 0.3842, 0.3157], ["As", 0.3828, 0.1409, 0.3218], ["As", 0.1171, 0.8773, 0.3217], ["As", 0.3882, 0.6184, 0.3253], ["As", 0.6217, 0.3729, 0.3292], ["As", 0.894, 0.1322, 0.3244], ["As", 0.6282, 0.8704, 0.3244], ["As", 0.8698, 0.6452, 0.3308], ["Ga", 0.9998, 0.2489, 0.2853], ["In", 0.2537, 0.0045, 0.2874], ["Ga", 0.9913, 0.7478, 0.29], ["In", 0.2559, 0.5074, 0.2864], ["Ga", 0.5077, 0.2533, 0.288], ["In", 0.7567, 0.0034, 0.2888], ["Ga", 0.5042, 0.7458, 0.2894], ["In", 0.7532, 0.5104, 0.2912], ["As", 0.1151, 0.125, 0.2521], ["As", 0.385, 0.375, 0.2521], ["As", 0.1151, 0.625, 0.2521], ["As", 0.385, 0.875, 0.2521], ["As", 0.6151, 0.125, 0.2521], ["As", 0.885, 0.375, 0.2521], ["As", 0.6151, 0.625, 0.2521], ["As", 0.885, 0.875, 0.2521], ["Ga", 0.0, 0.0, 0.2161], ["In", 0.25, 0.25, 0.2161], ["Ga", 0.0, 0.5, 0.2161], ["In", 0.25, 0.75, 0.2161], ["Ga", 0.5, 0.0, 0.2161], ["In", 0.75, 0.25, 0.2161], ["Ga", 0.5, 0.5, 0.2161], ["In", 0.75, 0.75, 0.2161], ["As", 0.1151, 0.375, 0.1801], ["As", 0.385, 0.125, 0.1801], ["As", 0.1151, 0.875, 0.1801], ["As", 0.385, 0.625, 0.1801], ["As", 0.6151, 0.375, 0.1801], ["As", 0.885, 0.125, 0.1801], ["As", 0.6151, 0.875, 0.1801], ["As", 0.885, 0.625, 0.1801], ["Ga", 0.0, 0.25, 0.1441], ["In", 0.25, 0.0, 0.1441], ["Ga", 0.0, 0.75, 0.1441], ["In", 0.25, 0.5, 0.1441], ["Ga", 0.5, 0.25, 0.1441], ["In", 0.75, 0.0, 0.1441], ["Ga", 0.5, 0.75, 0.1441], ["In", 0.75, 0.5, 0.1441], ["As", 0.1151, 0.125, 0.1081], ["As", 0.385, 0.375, 0.1081], ["As", 0.1151, 0.625, 0.1081], ["As", 0.385, 0.875, 0.1081], ["As", 0.6151, 0.125, 0.1081], ["As", 0.885, 0.375, 0.1081], ["As", 0.6151, 0.625, 0.1081], ["As", 0.885, 0.875, 0.1081], ["Ga", 0.9932, 0.009, 0.0752], ["In", 0.2526, 0.2524, 0.0703], ["Ga", 0.9977, 0.5025, 0.0721], ["In", 0.251, 0.7531, 0.0717], ["Ga", 0.4972, 0.9987, 0.0714], ["In", 0.7566, 0.2479, 0.0712], ["Ga", 0.4938, 0.5036, 0.0733], ["In", 0.7387, 0.7593, 0.0716], ["As", 0.1238, 0.3889, 0.0342], ["As", 0.3901, 0.1232, 0.0329], ["As", 0.1226, 0.9019, 0.043], ["As", 0.3882, 0.6306, 0.0346], ["As", 0.6154, 0.3845, 0.0398], ["As", 0.8903, 0.1198, 0.0354], ["As", 0.6066, 0.8823, 0.0321], ["As", 0.8789, 0.6313, 0.0393], ["Ga", 0.0217, 0.2446, 0.0029], ["In", 0.2176, 0.035, 0.999], ["Ga", 0.9797, 0.798, 0.0133], ["In", 0.2512, 0.5235, 0.9954], ["Ga", 0.5415, 0.2326, 0.0046], ["In", 0.7594, 0.9853, 0.9946], ["Ga", 0.5139, 0.7347, 0.9951], ["In", 0.7243, 0.5315, 0.0023], ["Nb", 0.1292, 0.6554, 0.416], ["Nb", 0.0896, 0.0458, 0.5499], ["Nb", 0.8757, 0.0595, 0.421], ["Nb", 0.8233, 0.1245, 0.8858], ["O", 0.504, 0.6719, 0.4643], ["O", 0.926, 0.3945, 0.3809], ["O", 0.1697, 0.2423, 0.8735], ["O", 0.5458, 0.8153, 0.5635], ["Nb", 0.1785, 0.0819, 0.4199], ["Nb", 0.3003, 0.9509, 0.4937], ["Nb", 0.4298, 0.3737, 0.9369], ["O", 0.3234, 0.6836, 0.8385], ["O", 0.6986, 0.8761, 0.784], ["O", 0.8777, 0.9847, 0.8846], ["O", 0.4251, 0.745, 0.9573], ["O", 0.2181, 0.828, 0.5052], ["O", 0.3947, 0.9191, 0.4551], ["O", 0.8867, 0.417, 0.449], ["Nb", 0.9171, 0.2203, 0.8185], ["O", 0.1536, 0.7956, 0.4], ["O", 0.8503, 0.769, 0.9042], ["O", 0.4952, 0.5524, 0.8111], ["O", 0.0233, 0.3523, 0.8182], ["Nb", 0.9507, 0.4131, 0.9019], ["O", 0.9571, 0.5337, 0.9289], ["O", 0.5251, 0.5486, 0.3986], ["O", 0.3717, 0.2439, 0.5517], ["Nb", 0.3707, 0.7299, 0.9143], ["O", 0.7806, 0.1394, 0.8349], ["O", 0.5436, 0.4149, 0.9044], ["Nb", 0.768, 0.2787, 0.9591], ["Nb", 0.6698, 0.4828, 0.8084], ["O", 0.5909, 0.8131, 0.4176], ["O", 0.1563, 0.1435, 0.5822], ["Nb", 0.5443, 0.9362, 0.7924], ["O", 0.483, 0.6911, 0.885], ["O", 0.393, 0.8707, 0.3633], ["Nb", 0.4355, 0.8956, 0.4109], ["O", 0.0377, 0.312, 0.9267], ["Nb", 0.8318, 0.9604, 0.5081], ["O", 0.9374, 0.0611, 0.5297], ["O", 0.2732, 0.0838, 0.9199], ["O", 0.6553, 0.1353, 0.7276], ["Nb", 0.5417, 0.1096, 0.6345], ["O", 0.0731, 0.786, 0.923], ["O", 0.0833, 0.7043, 0.9921], ["Nb", 0.9545, 0.5285, 0.8298], ["Nb", 0.7636, 0.7684, 0.8128], ["O", 0.6278, 0.4042, 0.7709], ["O", 0.2914, 0.9959, 0.4049], ["O", 0.6994, 0.6318, 0.7928], ["O", 0.6844, 0.4104, 0.9657], ["O", 0.6485, 0.672, 0.9794], ["O", 0.6919, 0.6063, 0.9177], ["O", 0.8038, 0.9453, 0.3998], ["Nb", 0.4261, 0.5961, 0.4308], ["O", 0.702, 0.9818, 0.5344], ["O", 0.8965, 0.3122, 0.9818], ["O", 0.2662, 0.2179, 0.4289], ["Nb", 0.3239, 0.1504, 0.5804], ["O", 0.8515, 0.5044, 0.8686], ["O", 0.4562, 0.2129, 0.839], ["O", 0.8021, 0.1838, 0.4045], ["O", 0.6564, 0.3452, 0.8398], ["O", 0.6589, 0.2125, 0.6433], ["O", 0.5125, 0.9733, 0.7471], ["O", 0.2221, 0.0572, 0.5233], ["Nb", 0.0701, 0.7345, 0.5036], ["O", 0.5944, 0.0238, 0.601], ["O", 0.1865, 0.0184, 0.4617], ["O", 0.1381, 0.1823, 0.9752], ["O", 0.0135, 0.1985, 0.4311], ["O", 0.1402, 0.369, 0.3932], ["O", 0.3974, 0.4402, 0.4486], ["O", 0.9013, 0.6556, 0.8105], ["Nb", 0.6562, 0.7361, 0.4562], ["O", 0.2891, 0.3189, 0.9251], ["O", 0.3995, 0.1766, 0.7462], ["O", 0.5001, 0.0339, 0.6748], ["O", 0.0918, 0.9116, 0.5652], ["O", 0.0483, 0.6829, 0.8619], ["O", 0.1629, 0.5568, 0.9536], ["Nb", 0.6318, 0.3277, 0.6777], ["O", 0.5778, 0.1981, 0.787], ["O", 0.7789, 0.7021, 0.4235], ["O", 0.0644, 0.0776, 0.9181], ["O", 0.9071, 0.8991, 0.9886], ["O", 0.1904, 0.9234, 0.9614], ["O", 0.6028, 0.457, 0.6611], ["Nb", 0.1749, 0.3412, 0.8398], ["O", 0.7049, 0.8828, 0.952], ["O", 0.8171, 0.1533, 0.9316], ["O", 0.7885, 0.3647, 0.9121], ["O", 0.3594, 0.3765, 0.3818], ["Nb", 0.2015, 0.6033, 0.8544], ["O", 0.4434, 0.9597, 0.516], ["O", 0.1231, 0.601, 0.3689], ["O", 0.0968, 0.9157, 0.8748], ["O", 0.3961, 0.4912, 0.9634], ["O", 0.3966, 0.0134, 0.5749], ["O", 0.5233, 0.0126, 0.3931], ["O", 0.6542, 0.1506, 0.8848], ["O", 0.939, 0.635, 0.4849], ["O", 0.3754, 0.7338, 0.4109], ["O", 0.8286, 0.449, 0.8077], ["Nb", 0.2696, 0.3795, 0.4269], ["O", 0.1162, 0.5475, 0.8167], ["O", 0.1331, 0.6876, 0.4618], ["Nb", 0.6139, 0.1875, 0.8421], ["Nb", 0.0101, 0.3514, 0.4234], ["Nb", 0.5052, 0.1025, 0.7181], ["Nb", 0.4968, 0.6771, 0.836], ["O", 0.9778, 0.5959, 0.4177], ["Nb", 0.9699, 0.8239, 0.8752], ["Nb", 0.6842, 0.4839, 0.8916], ["O", 0.2546, 0.6324, 0.9003], ["O", 0.7187, 0.8415, 0.4826], ["Nb", 0.7591, 0.7422, 0.9421], ["O", 0.0222, 0.0079, 0.4027], ["O", 0.7288, 0.3399, 0.7158], ["Nb", 0.5433, 0.955, 0.5545], ["O", 0.5883, 0.0215, 0.8276], ["O", 0.0123, 0.1147, 0.8116], ["O", 0.9389, 0.8437, 0.5105], ["O", 0.4139, 0.1866, 0.6204], ["O", 0.15, 0.1361, 0.3712], ["O", 0.8436, 0.0349, 0.4661], ["Nb", 0.0457, 0.6602, 0.9501], ["O", 0.1322, 0.3994, 0.4521], ["O", 0.2637, 0.2683, 0.8063], ["Nb", 0.1744, 0.9522, 0.9175], ["O", 0.7129, 0.5913, 0.4705], ["O", 0.4765, 0.8001, 0.8046], ["O", 0.2621, 0.5566, 0.4194], ["O", 0.8837, 0.8435, 0.8366], ["O", 0.68, 0.1737, 0.9859], ["O", 0.8787, 0.6842, 0.9658], ["O", 0.6355, 0.5584, 0.8536], ["O", 0.4812, 0.2621, 0.9638], ["O", 0.3126, 0.8666, 0.902], ["O", 0.5012, 0.2551, 0.6928], ["Nb", 0.3996, 0.1836, 0.7945], ["Nb", 0.8612, 0.5764, 0.4517], ["O", 0.389, 0.0338, 0.7987], ["Nb", 0.6949, 0.2635, 0.7561], ["O", 0.2754, 0.4558, 0.8544], ["O", 0.0979, 0.6448, 0.5349], ["O", 0.8302, 0.2359, 0.776], ["Nb", 0.162, 0.2035, 0.9242], ["O", 0.9231, 0.243, 0.8694], ["O", 0.0639, 0.457, 0.8705], ["O", 0.6492, 0.768, 0.8427]]}, "structure_after_r2scan": {"lattice_angstrom": [[11.782, 0.0, 0.0], [0.0, 11.782, 0.0], [0.0, 0.0, 40.886]], "sites_fractional": [["Ga", 0.039, 0.0267, 0.3553], ["In", 0.2338, 0.2707, 0.3542], ["Ga", 0.0006, 0.4998, 0.3546], ["In", 0.2485, 0.7489, 0.3589], ["Ga", 0.4814, 0.9894, 0.3501], ["In", 0.7873, 0.2765, 0.3614], ["Ga", 0.4633, 0.4627, 0.3616], ["In", 0.7288, 0.7835, 0.3784], ["As", 0.1048, 0.3806, 0.3158], ["As", 0.3803, 0.1386, 0.3225], ["As", 0.1148, 0.8719, 0.3226], ["As", 0.3848, 0.6163, 0.3255], ["As", 0.6158, 0.369, 0.3288], ["As", 0.8906, 0.1294, 0.3239], ["As", 0.6229, 0.8674, 0.325], ["As", 0.8668, 0.6417, 0.3312], ["Ga", 0.9974, 0.2463, 0.2851], ["In", 0.2508, 0.001, 0.2881], ["Ga", 0.9899, 0.7455, 0.2899], ["In", 0.2532, 0.5047, 0.2867], ["Ga", 0.5042, 0.2506, 0.2879], ["In", 0.7525, 0.9995, 0.289], ["Ga", 0.5004, 0.7441, 0.2893], ["In", 0.7495, 0.507, 0.2915], ["As", 0.1151, 0.125, 0.2521], ["As", 0.385, 0.375, 0.2521], ["As", 0.1151, 0.625, 0.2521], ["As", 0.385, 0.875, 0.2521], ["As", 0.6151, 0.125, 0.2521], ["As", 0.885, 0.375, 0.2521], ["As", 0.6151, 0.625, 0.2521], ["As", 0.885, 0.875, 0.2521], ["Ga", 0.0, 0.0, 0.2161], ["In", 0.25, 0.25, 0.2161], ["Ga", 0.0, 0.5, 0.2161], ["In", 0.25, 0.75, 0.2161], ["Ga", 0.5, 0.0, 0.2161], ["In", 0.75, 0.25, 0.2161], ["Ga", 0.5, 0.5, 0.2161], ["In", 0.75, 0.75, 0.2161], ["As", 0.1151, 0.375, 0.1801], ["As", 0.385, 0.125, 0.1801], ["As", 0.1151, 0.875, 0.1801], ["As", 0.385, 0.625, 0.1801], ["As", 0.6151, 0.375, 0.1801], ["As", 0.885, 0.125, 0.1801], ["As", 0.6151, 0.875, 0.1801], ["As", 0.885, 0.625, 0.1801], ["Ga", 0.0, 0.25, 0.1441], ["In", 0.25, 0.0, 0.1441], ["Ga", 0.0, 0.75, 0.1441], ["In", 0.25, 0.5, 0.1441], ["Ga", 0.5, 0.25, 0.1441], ["In", 0.75, 0.0, 0.1441], ["Ga", 0.5, 0.75, 0.1441], ["In", 0.75, 0.5, 0.1441], ["As", 0.1151, 0.125, 0.1081], ["As", 0.385, 0.375, 0.1081], ["As", 0.1151, 0.625, 0.1081], ["As", 0.385, 0.875, 0.1081], ["As", 0.6151, 0.125, 0.1081], ["As", 0.885, 0.375, 0.1081], ["As", 0.6151, 0.625, 0.1081], ["As", 0.885, 0.875, 0.1081], ["Ga", 0.9954, 0.0057, 0.0744], ["In", 0.254, 0.2509, 0.0707], ["Ga", 0.0016, 0.4968, 0.0738], ["In", 0.2503, 0.7551, 0.0714], ["Ga", 0.4975, 0.999, 0.071], ["In", 0.7525, 0.2505, 0.0701], ["Ga", 0.4982, 0.5005, 0.0716], ["In", 0.7364, 0.7602, 0.0718], ["As", 0.1199, 0.3843, 0.0353], ["As", 0.3932, 0.1262, 0.0325], ["As", 0.1151, 0.8952, 0.04], ["As", 0.3912, 0.6339, 0.0348], ["As", 0.625, 0.3908, 0.0352], ["As", 0.8907, 0.1171, 0.0338], ["As", 0.6056, 0.8808, 0.0312], ["As", 0.8787, 0.6227, 0.0431], ["Ga", 0.0237, 0.2414, 0.0019], ["In", 0.2235, 0.0319, 0.9996], ["Ga", 0.9819, 0.7681, 0.013], ["In", 0.2385, 0.5306, 0.9999], ["Ga", 0.5459, 0.236, 0.0025], ["In", 0.7647, 0.9815, 0.9951], ["Ga", 0.5215, 0.7244, 0.993], ["In", 0.7566, 0.5313, 0.9964], ["Nb", 0.117, 0.6458, 0.4159], ["Nb", 0.064, 0.0279, 0.5502], ["Nb", 0.8644, 0.051, 0.4193], ["Nb", 0.8246, 0.1157, 0.8804], ["O", 0.489, 0.6669, 0.4631], ["O", 0.9173, 0.3854, 0.3806], ["O", 0.1669, 0.2087, 0.8714], ["O", 0.5369, 0.8026, 0.5601], ["Nb", 0.168, 0.0734, 0.4195], ["Nb", 0.2845, 0.9408, 0.4929], ["Nb", 0.4115, 0.363, 0.9413], ["O", 0.3454, 0.64, 0.835], ["O", 0.7121, 0.8329, 0.7828], ["O", 0.8874, 0.9832, 0.8812], ["O", 0.4402, 0.707, 0.9538], ["O", 0.1959, 0.8216, 0.5042], ["O", 0.3761, 0.8996, 0.4549], ["O", 0.8719, 0.4027, 0.4487], ["Nb", 0.9083, 0.2166, 0.8118], ["O", 0.1374, 0.7875, 0.4012], ["O", 0.8863, 0.7662, 0.9119], ["O", 0.506, 0.4955, 0.8176], ["O", 0.0357, 0.3355, 0.8104], ["Nb", 0.9593, 0.4008, 0.8936], ["O", 0.9825, 0.5176, 0.9208], ["O", 0.5163, 0.5412, 0.3987], ["O", 0.3511, 0.2218, 0.5484], ["Nb", 0.3841, 0.6997, 0.9107], ["O", 0.782, 0.1224, 0.8307], ["O", 0.5186, 0.4408, 0.913], ["Nb", 0.7752, 0.2772, 0.9554], ["Nb", 0.6658, 0.4343, 0.8107], ["O", 0.5803, 0.8013, 0.4156], ["O", 0.1274, 0.1253, 0.5821], ["Nb", 0.5541, 0.8903, 0.7867], ["O", 0.4991, 0.6722, 0.8807], ["O", 0.3865, 0.8685, 0.3631], ["Nb", 0.4265, 0.8844, 0.4108], ["O", 0.0313, 0.2875, 0.9194], ["Nb", 0.8149, 0.9499, 0.5058], ["O", 0.9168, 0.0493, 0.5286], ["O", 0.2769, 0.0707, 0.9154], ["O", 0.658, 0.101, 0.7224], ["Nb", 0.512, 0.0993, 0.6292], ["O", 0.1, 0.7679, 0.9246], ["O", 0.0933, 0.6832, 0.9923], ["Nb", 0.9654, 0.5017, 0.822], ["Nb", 0.779, 0.7372, 0.8145], ["O", 0.6331, 0.3782, 0.7697], ["O", 0.2758, 0.9805, 0.4058], ["O", 0.681, 0.6013, 0.8031], ["O", 0.6958, 0.4203, 0.9577], ["O", 0.6688, 0.6805, 0.9819], ["O", 0.7043, 0.6285, 0.9207], ["O", 0.7981, 0.9331, 0.3983], ["Nb", 0.414, 0.5872, 0.43], ["O", 0.6852, 0.9734, 0.5314], ["O", 0.9037, 0.3108, 0.9782], ["O", 0.2576, 0.2091, 0.4264], ["Nb", 0.2947, 0.1211, 0.5737], ["O", 0.8879, 0.5135, 0.8608], ["O", 0.4531, 0.1572, 0.8346], ["O", 0.7876, 0.1725, 0.4029], ["O", 0.6406, 0.2997, 0.8348], ["O", 0.608, 0.2198, 0.6397], ["O", 0.5262, 0.933, 0.7424], ["O", 0.2125, 0.0364, 0.5295], ["Nb", 0.0521, 0.7216, 0.503], ["O", 0.5821, 0.0209, 0.5968], ["O", 0.1801, 0.0238, 0.4638], ["O", 0.1385, 0.1755, 0.9747], ["O", 0.9998, 0.1907, 0.43], ["O", 0.1307, 0.3659, 0.3935], ["O", 0.3867, 0.4329, 0.4484], ["O", 0.9015, 0.6253, 0.8013], ["Nb", 0.6435, 0.7239, 0.4546], ["O", 0.2768, 0.3011, 0.9266], ["O", 0.3776, 0.1142, 0.7423], ["O", 0.4855, 0.0267, 0.6717], ["O", 0.0578, 0.895, 0.5666], ["O", 0.0831, 0.6697, 0.8634], ["O", 0.1686, 0.5384, 0.9536], ["Nb", 0.6033, 0.32, 0.6783], ["O", 0.5587, 0.1674, 0.7786], ["O", 0.7677, 0.6878, 0.4222], ["O", 0.0698, 0.0469, 0.924], ["O", 0.8798, 0.8402, 0.9847], ["O", 0.2205, 0.9135, 0.9626], ["O", 0.5551, 0.4531, 0.6701], ["Nb", 0.1778, 0.2972, 0.8358], ["O", 0.7141, 0.8935, 0.9508], ["O", 0.8173, 0.1604, 0.9262], ["O", 0.7917, 0.3736, 0.9062], ["O", 0.3508, 0.3728, 0.3818], ["Nb", 0.2206, 0.568, 0.8494], ["O", 0.4283, 0.9544, 0.5143], ["O", 0.1145, 0.5958, 0.369], ["O", 0.1082, 0.903, 0.8759], ["O", 0.3815, 0.4533, 0.9752], ["O", 0.3829, 0.9894, 0.5743], ["O", 0.5098, 0.0071, 0.3952], ["O", 0.6529, 0.112, 0.8808], ["O", 0.9216, 0.6206, 0.4844], ["O", 0.3616, 0.7228, 0.4078], ["O", 0.8316, 0.4051, 0.8073], ["Nb", 0.2587, 0.3711, 0.427], ["O", 0.1249, 0.5478, 0.8122], ["O", 0.1171, 0.6724, 0.4621], ["Nb", 0.6094, 0.1379, 0.8382], ["Nb", 0.9991, 0.3441, 0.4234], ["Nb", 0.5027, 0.0698, 0.7161], ["Nb", 0.5328, 0.638, 0.8346], ["O", 0.9682, 0.5766, 0.4182], ["Nb", 0.9981, 0.7945, 0.8771], ["Nb", 0.6711, 0.4896, 0.9051], ["O", 0.2782, 0.5926, 0.8969], ["O", 0.7052, 0.83, 0.4809], ["Nb", 0.7849, 0.7554, 0.9485], ["O", 0.0145, 0.0009, 0.4022], ["O", 0.723, 0.3184, 0.7109], ["Nb", 0.5292, 0.9431, 0.5521], ["O", 0.6032, 0.9839, 0.8206], ["O", 0.0077, 0.1132, 0.8063], ["O", 0.9238, 0.8343, 0.5083], ["O", 0.3775, 0.1617, 0.6163], ["O", 0.1437, 0.1302, 0.3713], ["O", 0.8304, 0.0252, 0.4643], ["Nb", 0.0517, 0.6394, 0.9489], ["O", 0.1218, 0.3854, 0.4529], ["O", 0.2592, 0.2111, 0.8029], ["Nb", 0.1938, 0.9327, 0.9187], ["O", 0.6967, 0.579, 0.4691], ["O", 0.4972, 0.7531, 0.8011], ["O", 0.2509, 0.548, 0.4198], ["O", 0.8978, 0.803, 0.8401], ["O", 0.6894, 0.1827, 0.9838], ["O", 0.8903, 0.6323, 0.9662], ["O", 0.6528, 0.5164, 0.8608], ["O", 0.4876, 0.2453, 0.9606], ["O", 0.3242, 0.8391, 0.9016], ["O", 0.5001, 0.2417, 0.7049], ["Nb", 0.3933, 0.1299, 0.7898], ["Nb", 0.8462, 0.5619, 0.4508], ["O", 0.3995, 0.9781, 0.7951], ["Nb", 0.6835, 0.2363, 0.7493], ["O", 0.2824, 0.4113, 0.8447], ["O", 0.0801, 0.6336, 0.5346], ["O", 0.8174, 0.2097, 0.77], ["Nb", 0.1551, 0.1818, 0.9235], ["O", 0.9174, 0.2425, 0.8624], ["O", 0.0818, 0.4275, 0.8635], ["O", 0.6694, 0.7444, 0.8461]]}, "definitions": "The barrier for holes is the channel's valence edge less the insulator's, and that for electrons is the insulator's conduction edge less the channel's. By our own rule, the glass's valence edge passes over one filled level for every 20 anions, which in oxides usually puts it 0.2 to 0.7 eV under the highest, and with nitrogen can put it further. Its conduction edge passes over up to as many empty levels that are spread over fewer than ten atoms.", "run_times": ["r²SCAN and HSE06 on the channel's crystal in our DFT code (8 atoms): 279 s on 16 vCPUs (AMD EPYC).", "melt, quench and vibrations of the glass with PET-MAD, 6 runs (98 atoms): 1,696 to 1,790 s each on 4 vCPUs (Intel Xeon).", "r²SCAN relaxation of the glass in our DFT code, 6 runs (98 atoms): 217 to 749 s each on 16 vCPUs (AMD EPYC, Intel Xeon).", "levels of the glass in our DFT code, once with HSE06 and twice with dielectric-dependent PBE0, 6 runs (98 atoms): 242 to 459 s each on 16 vCPUs (AMD EPYC).", "melt and quench of the insulator on the channel with PET-MAD, 10 runs (240 atoms): 954 to 1,550 s each on 16 vCPUs (AMD EPYC, Intel Xeon).", "r²SCAN relaxation of the stack in our DFT code, 10 runs (240 atoms): 409 to 999 s each on 16 vCPUs (AMD EPYC, Intel Xeon)."]}